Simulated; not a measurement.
{"formula": "MgAlO(PO4)", "space_group": "P2_1/c", "property": "spin–orbit splittings at the band edges", "method": {"name": "r²SCAN with spin–orbit coupling", "program": "dft", "known_error": "In our tests on 11 semiconductors with no atom heavier than tellurium, r²SCAN's split-off energies were typically 5% under the measured ones (in Carrier and Wei, arXiv:cond-mat/0403409), while its gaps are usually too narrow, and its spin splittings have had only one test against measurement (Sakano et al., arXiv:1205.3005)."}, "notes": ["The bands, and so the gap, were made self-consistent with spin–orbit coupling, with no atom moved.", "The crystal has an inversion, which with time reversal keeps every level twofold, so no band's spins are split.", "Coordinates of k are in the reciprocal axes of the conventional cell.", "The remaining notes are on the crystal's structure and ground state.", "The gap in r²SCAN is typically 20 to 30% too narrow, by our tests."], "values": {"r²SCAN_gap_without_the_coupling_eV": 5.82, "r²SCAN_gap_with_the_coupling_eV": 5.82, "valence_top_at": "near k = (0.5, 0.25, 0)", "conduction_bottom_at": "Γ", "valence_spin_splitting_meV": 0, "valence_spin_splitting_coefficient_α_eV_Å": 0, "conduction_spin_splitting_meV": 0, "conduction_spin_splitting_coefficient_α_eV_Å": 0}, "structure": {"cell": {"a": 7.124, "b": 10.326, "c": 5.263, "beta": 90.32}, "sites": [["Mg", "4e", 0.0205, 0.1426, 0.0927], ["Al", "4e", 0.3597, 0.1705, 0.6757], ["P", "4e", 0.2208, 0.5936, 0.913], ["O", "4e", 0.0896, 0.6849, 0.0599], ["O", "4e", 0.1164, 0.5397, 0.6797], ["O", "4e", 0.2712, 0.21, 0.9725], ["O", "4e", 0.2782, 0.0166, 0.5916], ["O", "4e", 0.3957, 0.6672, 0.8281]], "relaxed_in": "r²SCAN", "starting_structure": "a calculated one from the Materials Project"}, "ground_state": {"method": "r²SCAN", "program": "dft", "energy_above_hull_meV_per_atom": 1, "magnetic_order": "none"}, "notes_on_the_results": {"notes": ["Without the coupling, neither edge is a threefold level that lies clear of the other bands, so no split-off energy is given."]}, "run_times": {"this_property": ["r²SCAN+SOC single point with band energies (32 atoms, 36 k-points, with a search for the band edges over many further k-points): 11 min on 16 vCPUs (AMD EPYC)."]}}